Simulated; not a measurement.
{"material": "amorphous W₅₇Ti₃₅Zn₈", "nominal_atomic_percent": {"Ti": 35.0, "W": 57.0, "Zn": 8.0}, "how_its_cells_were_made": "The learned potential PET-MAD-S 1.6 cooled 6 melts of about 100 atoms (starting temperature 2600 to 3100 K) at 21 to 200 K/ps, with its pressure corrected to DFT's, to 45% of their starting temperature, and then to 300 K in a few ps. VASP, in r²SCAN at one k-point, without spin, then relaxed each glass's atoms and volume at 0 K. So fast a quench leaves more disorder than a real glass has, and the composition may really crystallise or unmix.", "cell": "Number 1 of 5. One cell's values scatter about the glass's.", "atoms_in_the_cell": {"Ti": 35, "W": 57, "Zn": 8}, "structure": {"method": "A learned potential's quench, relaxed in r²SCAN by VASP.", "cubic_cell_side_angstrom": 11.795, "positions_angstrom": {"Ti": [[11.08, 2.4, 8.89], [0.15, 0.23, 7.65], [6.71, 3.4, 3.24], [1.26, 3.62, 10.05], [8.59, 7.87, 2.97], [4.79, 5.55, 1.54], [2.46, 5.03, 2.68], [2.94, 5.12, 8.58], [9.69, 6.87, 0.28], [11.5, 2.74, 6.03], [8.89, 4.17, 7.87], [10.92, 5.47, 5.66], [7.84, 7.22, 6.13], [10.71, 7.66, 7.39], [9.97, 10.52, 2.93], [0.51, 9.72, 6.02], [4.03, 0.7, 0.03], [0.92, 8.61, 11.39], [5.98, 8.44, 4.04], [4.25, 6.89, 6.49], [1.16, 10.07, 3.39], [6.55, 4.6, 6.19], [6.65, 7.6, 1.11], [4.45, 9.9, 2.1], [10.5, 6.04, 3.09], [5.16, 5.92, 10.54], [1.34, 0.69, 10.72], [10.09, 0.17, 5.29], [7.94, 11.12, 9.55], [4.32, 0.47, 6.56], [3.09, 9.59, 7.51], [11.42, 11.13, 0.73], [7.94, 8.9, 8.07], [9.83, 10.27, 7.36], [8.2, 2.47, 5.7]], "W": [[7.4, 8.13, 10.54], [8.24, 2.68, 1.07], [7.28, 11.63, 6.49], [0.08, 4.84, 7.95], [4.28, 8.17, 11.79], [6.46, 6.41, 8.27], [5.88, 3.43, 0.31], [2.14, 10.5, 1.0], [5.53, 1.98, 4.94], [0.41, 3.83, 3.47], [9.67, 3.27, 3.77], [2.64, 2.51, 4.73], [7.99, 5.25, 1.82], [4.08, 2.75, 2.38], [0.72, 9.53, 8.79], [0.42, 6.1, 1.14], [7.26, 10.16, 2.27], [2.69, 0.19, 8.68], [4.37, 3.51, 6.91], [9.2, 6.49, 9.06], [1.95, 4.83, 5.81], [0.4, 0.92, 3.92], [1.89, 0.07, 5.73], [8.5, 5.34, 4.59], [3.22, 10.1, 10.42], [6.6, 1.8, 7.89], [10.34, 4.49, 10.48], [10.58, 8.37, 4.7], [1.02, 7.07, 4.2], [8.58, 0.17, 0.54], [7.79, 5.19, 10.82], [0.32, 6.64, 9.79], [2.85, 7.64, 9.39], [10.18, 8.89, 9.87], [10.44, 1.46, 2.17], [5.99, 0.83, 1.91], [3.47, 9.49, 4.92], [1.68, 1.25, 1.69], [5.26, 11.32, 8.94], [6.37, 1.28, 10.81], [8.55, 2.27, 10.06], [5.68, 9.42, 6.6], [8.02, 0.72, 3.56], [1.52, 7.21, 6.99], [0.95, 3.55, 0.86], [10.91, 2.0, 11.5], [5.73, 11.08, 4.32], [2.52, 6.02, 11.51], [11.36, 8.47, 1.95], [8.19, 9.78, 4.96], [9.03, 9.47, 0.38], [5.29, 8.58, 9.1], [6.05, 10.35, 11.52], [3.47, 0.26, 3.41], [4.08, 2.26, 9.34], [3.35, 3.5, 11.66], [1.97, 2.57, 7.55]], "Zn": [[2.37, 7.86, 1.93], [9.24, 1.13, 7.74], [10.5, 11.62, 9.98], [4.4, 4.53, 4.44], [6.21, 6.02, 3.73], [3.76, 7.03, 3.83], [10.33, 4.19, 1.31], [6.19, 3.91, 9.19]]}}, "density": {"method": "The volume that VASP's r²SCAN gave after the learned potential's quench.", "known_error": "Against 31 measured amorphous metals it was 3% high on average, and its root-mean-square error in a change was 9%.", "g_per_cm3": 12.8}, "resistivity": {"method": "Calculated by the Kubo–Greenwood formula, in r²SCAN without spin, by our plane-wave PAW DFT code, at 500 eV on a shifted 3×3×3 mesh. The formula's delta function is broadened to a half-width of 0.1 eV at 1/e of its height. The conductivity is averaged over the axes. The structure is VASP's relaxed one, with no thermal motion, so the temperature enters only by the Fermi function. Spin–orbit coupling, localisation beyond the cell, and a real sample's impurities, voids and surfaces are left out.", "known_error": "It narrowly missed our bar on 93 measured amorphous metals with under 40% of Mn, Fe and Co. It was about 10% low on average, and the root-mean-square error of the logarithm was 26% (32% among films), against 53% for one constant. By a split made afterwards, the 71 that are based on transition metals give 21% against 28%, with 83% of clearly different pairs in the right order, where our bar is 85%. All ten that measure over 300 µΩ cm came out at 0.4 to 0.7 of that. Only one of the 93 held nitrogen, and none was a boride or phosphide of an early transition metal.", "at_300_k_microohm_cm": 160.0, "at_other_broadenings_microohm_cm": {"0.05 eV": 165.0, "0.2 eV": 154.0, "0.4 eV": 148.0}, "notes_on_the_results": {"cautions": ["Among the checked alloys that were calculated at 100 to 200 µΩ cm, one constant did as well as this method (22%), so a small difference from another such alloy may not be real."]}}, "density_of_states": {"method": "Our sums over the same levels, in r²SCAN without spin, by our plane-wave PAW DFT code, each broadened by exp(−x²/s²) with s = 0.15 eV, and counting both spins.", "known_error": "It wasn't checked against measurements. A measured Sommerfeld coefficient is larger than the bare one, by the electrons' coupling to vibrations and spins.", "at_the_fermi_level_per_ev_and_atom": 0.79}, "run_times": ["r²SCAN ground state and Kubo–Greenwood sums in our DFT code (100 atoms): 318 s on 16 vCPUs (AMD EPYC)."]}